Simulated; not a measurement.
{"formula": "MgCdZn2O4", "space_group": "I-42m", "property": "spin–orbit splittings at the band edges", "method": {"name": "r²SCAN with spin–orbit coupling", "program": "dft", "known_error": "In our tests on 11 semiconductors with no atom heavier than tellurium, r²SCAN's split-off energies were typically 5% under the measured ones (in Carrier and Wei, arXiv:cond-mat/0403409), while its gaps are usually too narrow, and its spin splittings have had only one test against measurement (Sakano et al., arXiv:1205.3005)."}, "notes": ["The bands, and so the gap, were made self-consistent with spin–orbit coupling, with no atom moved.", "The remaining notes are on the crystal's structure and ground state.", "The gap of an oxide of Zn, Cd, In or tetravalent Sn in r²SCAN is often half the real one."], "caution": "Some of these results are doubtful; see the notes after them.", "values": {"r²SCAN_gap_without_the_coupling_eV": 1.33, "r²SCAN_gap_with_the_coupling_eV": 1.33, "valence_top_at": "Γ", "conduction_bottom_at": "Γ", "valence_spin_splitting_meV": 0, "valence_spin_splitting_coefficient_α_eV_Å": 0.05, "conduction_spin_splitting_meV": 0, "conduction_spin_splitting_coefficient_α_eV_Å": "under 0.05"}, "structure": {"cell": {"a": 4.715, "c": 9.195}, "sites": [["Mg", "2a", 0, 0, 0], ["Cd", "2b", 0, 0, 0.5], ["Zn", "4d", 0, 0.5, 0.25], ["O", "8i", 0.2293, 0.2293, 0.1334]], "relaxed_in": "r²SCAN", "starting_structure": "a calculated one from the Alexandria database"}, "ground_state": {"method": "r²SCAN", "program": "dft", "energy_above_hull_meV_per_atom": 72, "magnetic_order": "none"}, "notes_on_the_results": {"notes": ["r²SCAN's gap with the coupling, 1.33 eV, is well under HSE06's with spin–orbit coupling, 2.48, which can make the spin splittings many times too large.", "Without the coupling, the valence edge at Γ has three levels within 120 meV. With it, the second pair of levels there lies 115 meV lower than the first, and the third 131 meV lower. The closest fit to one threefold level has a split-off energy of 26 meV. That doesn't count as a value, since unrelated levels can fit so small an energy by chance.", "Without the coupling, the conduction edge isn't a threefold level that lies clear of the other bands, so it gets no split-off energy.", "Spins at the valence edge: the band's two branches lie within 1 meV of each other. Near Γ they part by 2αk, with a linear coefficient α of 0.05 eV Å across [0 0 1] and next to nothing along it. The spins turn the opposite way to k as k goes round the point, in Dresselhaus's pattern. Their component along any one axis makes up at most 50% of their squared length, with each direction of k weighted by its splitting squared. By the same measure, Rashba's pattern makes up 0%.", "Spins at the conduction edge: the band's two branches lie within 1 meV of each other. Near Γ they have no splitting that is linear in k, or one with a coefficient under 0.05 eV Å."]}, "run_times": {"this_property": ["r²SCAN+SOC single point with band energies (8 atoms, 5×5×5 k-mesh, with a search for the band edges over many further k-points): 12 s on 16 vCPUs (AMD EPYC)."]}}